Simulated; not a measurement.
{"formula": "Zn3In2S6", "space_group": "P3m1", "property": "the band gap in the modified Becke–Johnson potential, a semilocal stand-in for a hybrid", "method": {"name": "the mBJ potential, starting from the crystal as relaxed in r²SCAN+rVV10", "program": "VASP 6.6.1", "run_in": "mBJ", "in_general": "Tran and Blaha's potential (2009) is made for gaps. It is self-consistent on the ground state's structure and magnetic order, without spin–orbit coupling. In our tests against measured gaps, it erred by 0.2 eV without bias for 29 common s–p semiconductors, where r²SCAN was 0.55 too low. mBJ averaged 0.7 too low for wide-gap insulators, 0.4 for empty d shells and 1.3 for copper(I). Open d shells can be far off. VASP gives the potential and its levels, and our own scripts find the band edges.", "caveats": ["The authors of mBJ fitted its two parameters to the measured band gaps of 23 solids, and this crystal may have been among them."]}, "values": {"band_gap_in_mBJ_in_eV": 0.56, "excess_of_the_least_direct_gap_over_the_band_gap_in_mBJ_in_eV": 0}, "structure": {"cell": {"a": 3.859, "c": 18.157}, "sites": [["Zn", "1a", 0, 0, 0], ["Zn", "1a", 0, 0, 0.4221], ["Zn", "1b", "1/3", "2/3", 0.5892], ["In", "1b", "1/3", "2/3", 0.1845], ["In", "1c", "2/3", "1/3", 0.7957], ["S", "1a", 0, 0, 0.2401], ["S", "1a", 0, 0, 0.556], ["S", "1a", 0, 0, 0.8764], ["S", "1b", "1/3", "2/3", 0.0461], ["S", "1b", "1/3", "2/3", 0.3847], ["S", "1b", "1/3", "2/3", 0.7232]], "relaxed_in": "r²SCAN+rVV10", "starting_structure": "a calculated one from the Materials Project"}, "notes_on_the_results": {"notes": ["Band gap in mBJ, by VASP, on the structure that r²SCAN+rVV10 gave: 0.56 eV, direct, at Γ.", "The potential's strength c, which follows from the cell's mean of |∇ρ|/ρ, is 1.27. Becke and Johnson's own potential has c = 1.", "Band gap in r²SCAN+rVV10 itself, by our DFT code in the ground state: 0.32 eV, direct, at Γ."]}, "run_times": {"this_calculation": ["VASP, mBJ ground state and band-edge search (11 atoms, 144 k-points): 3.1 min on 16 vCPUs (Intel Xeon)."]}}